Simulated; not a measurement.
{"material": "amorphous Sn₀.₈Hf₀.₂O₂ on 4H-SiC", "family": "amorphous insulators on GaN and silicon carbide", "design": {"channel": "4H-SiC", "host": "Sn", "guest": "Hf", "share": 0.2, "nitrogen": 0}, "what": "one periodic stack of amorphous Sn₀.₈Hf₀.₂O₂ and 4H-SiC(0001), with two interfaces", "formula": "Hf7Sn28C120H24O82Si120", "method": "Quenched from the melt with the learned potential PET-MAD, and partly relaxed in r²SCAN with the channel's inner planes held. The barriers use this stack's line-up, HSE06 edges for the channel, and dielectric-dependent PBE0 edges for the vibrating glass. The channel is two mirrored halves, whose backs are capped with hydrogen and face each other across a gap.", "check_against_measurements": {"summary": "Barriers for holes were compared with 18 photoemission values from three groups, mostly of simple oxides on GaN. A change of insulator within one group's values was 0.63 eV off, against 1.03 eV for predicting no change, but among the metal oxides alone it was hardly better than predicting no change. Barriers for electrons failed the same check (1.6 eV off, no better than no change), and oxynitrides, the interface's own dipole and the other properties are unchecked.", "properties": {"barrier for holes": {"bar": "missed, with an error in a change of 0.63 eV, where 0.5 was allowed and predicting no change gives 1.03", "least_change_taken_as_resolved": "0.65 eV"}}, "failed": {"barrier for electrons": "an error in a change of 1.63 eV, against a bar of 0.50 and 1.60 for predicting no change"}}, "known_limit": "Against 12 measured cases on GaN and SiC, ten of this method's conduction edges were within about 0.8 eV, as often high as low. MgO's was about 3 eV too low, and that of an oxide of Al and Ti 1.5 eV too high. So a change in the barrier for electrons between insulators was no better than predicting none.", "caveats": ["By our own rule, a cell is partly crystallised if its cations' strongest Bragg peak is over half a perfect crystal's. Glassy ones have 0.15 to 0.4 of it, and some lie between.", "The hybrid's gaps of these glasses can miss those of real films by about 2 eV either way. Silica's is 9.9 eV against a measured 8.9 (Afanas'ev and Stesmans, 2000), and MgO's barriers on GaN are 2.3 eV for holes and 0.1 for electrons, against a measured 1.2 and 2.8 (Supardan and colleagues, 2019)."], "quench_ps": 13.8, "partly_crystallised": false, "strongest_bragg_peak_of_the_cations": 0.236, "barriers_ev": {"electrons": -2.181, "holes": 2.647}, "r2scan_gap_at_one_k_point_ev": 0.283, "largest_force_left_ev_angstrom": 0.111, "structure_from_learned_potential": {"lattice_angstrom": [[9.228, 5.328, 0.0], [-9.228, 5.328, 0.0], [0.0, 0.0, 45.745]], "sites_fractional": [["Si", 0.9979, 0.4968, 0.5985], ["Si", 0.1673, 0.8401, 0.6024], ["Si", 0.9953, 0.9993, 0.6009], ["Si", 0.1638, 0.3338, 0.6004], ["Si", 0.3309, 0.6623, 0.6011], ["Si", 0.3317, 0.1687, 0.5986], ["Si", 0.4969, 0.4986, 0.5978], ["Si", 0.6623, 0.8304, 0.5989], ["Si", 0.495, 0.9986, 0.5988], ["Si", 0.6667, 0.3341, 0.5986], ["Si", 0.8325, 0.6653, 0.5995], ["Si", 0.8272, 0.1615, 0.5998], ["C", 0.1661, 0.6689, 0.5876], ["C", 0.3307, 0.0003, 0.5852], ["C", 0.1623, 0.1663, 0.5861], ["C", 0.3293, 0.4984, 0.5849], ["C", 0.4956, 0.8306, 0.586], ["C", 0.5002, 0.3333, 0.5849], ["C", 0.6664, 0.6665, 0.5851], ["C", 0.8295, 0.9975, 0.5857], ["C", 0.664, 0.1655, 0.5852], ["C", 0.8331, 0.4998, 0.585], ["C", 0.9995, 0.8343, 0.5867], ["C", 0.9955, 0.3293, 0.5857], ["Si", 0.167, 0.6678, 0.5452], ["Si", 0.3323, 0.9995, 0.5443], ["Si", 0.1655, 0.1666, 0.5447], ["Si", 0.3321, 0.4997, 0.5442], ["Si", 0.4988, 0.8323, 0.5445], ["Si", 0.5, 0.3331, 0.544], ["Si", 0.667, 0.667, 0.5441], ["Si", 0.8329, 0.9996, 0.5444], ["Si", 0.6663, 0.1665, 0.5441], ["Si", 0.8334, 0.5001, 0.544], ["Si", 0.0004, 0.8338, 0.545], ["Si", 0.9991, 0.3323, 0.5444], ["C", 0.1667, 0.5, 0.5304], ["C", 0.3333, 0.8333, 0.5304], ["C", 0.1667, 1.0, 0.5304], ["C", 0.3333, 0.3333, 0.5304], ["C", 0.5, 0.6667, 0.5304], ["C", 0.5, 0.1667, 0.5304], ["C", 0.6667, 0.5, 0.5304], ["C", 0.8333, 0.8333, 0.5304], ["C", 0.6667, 1.0, 0.5304], ["C", 0.8333, 0.3333, 0.5304], ["C", 0.0, 0.6667, 0.5304], ["C", 0.0, 0.1667, 0.5304], ["Si", 0.1667, 0.5, 0.489], ["Si", 0.3333, 0.8333, 0.489], ["Si", 0.1667, 1.0, 0.489], ["Si", 0.3333, 0.3333, 0.489], ["Si", 0.5, 0.6667, 0.489], ["Si", 0.5, 0.1667, 0.489], ["Si", 0.6667, 0.5, 0.489], ["Si", 0.8333, 0.8333, 0.489], ["Si", 0.6667, 1.0, 0.489], ["Si", 0.8333, 0.3333, 0.489], ["Si", 0.0, 0.6667, 0.489], ["Si", 0.0, 0.1667, 0.489], ["C", 0.1667, 0.6667, 0.4752], ["C", 0.3333, 0.0, 0.4752], ["C", 0.1667, 0.1667, 0.4752], ["C", 0.3333, 0.5, 0.4752], ["C", 0.5, 0.8333, 0.4752], ["C", 0.5, 0.3333, 0.4752], ["C", 0.6667, 0.6667, 0.4752], ["C", 0.8333, 0.0, 0.4752], ["C", 0.6667, 0.1667, 0.4752], ["C", 0.8333, 0.5, 0.4752], ["C", 0.0, 0.8333, 0.4752], ["C", 0.0, 0.3333, 0.4752], ["Si", 0.1667, 0.6667, 0.4339], ["Si", 0.3333, 0.0, 0.4339], ["Si", 0.1667, 0.1667, 0.4339], ["Si", 0.3333, 0.5, 0.4339], ["Si", 0.5, 0.8333, 0.4339], ["Si", 0.5, 0.3333, 0.4339], ["Si", 0.6667, 0.6667, 0.4339], ["Si", 0.8333, 0.0, 0.4339], ["Si", 0.6667, 0.1667, 0.4339], ["Si", 0.8333, 0.5, 0.4339], ["Si", 0.0, 0.8333, 0.4339], ["Si", 0.0, 0.3333, 0.4339], ["C", 1.0, 0.5, 0.4203], ["C", 0.1667, 0.8333, 0.4203], ["C", 0.0, 0.0, 0.4203], ["C", 0.1667, 0.3333, 0.4203], ["C", 0.3333, 0.6667, 0.4203], ["C", 0.3333, 0.1667, 0.4203], ["C", 0.5, 0.5, 0.4203], ["C", 0.6667, 0.8333, 0.4203], ["C", 0.5, 1.0, 0.4203], ["C", 0.6667, 0.3333, 0.4203], ["C", 0.8333, 0.6667, 0.4203], ["C", 0.8333, 0.1667, 0.4203], ["Si", 1.0, 0.5, 0.3789], ["Si", 0.1667, 0.8333, 0.3789], ["Si", 0.0, 0.0, 0.3789], ["Si", 0.1667, 0.3333, 0.3789], ["Si", 0.3333, 0.6667, 0.3789], ["Si", 0.3333, 0.1667, 0.3789], ["Si", 0.5, 0.5, 0.3789], ["Si", 0.6667, 0.8333, 0.3789], ["Si", 0.5, 1.0, 0.3789], ["Si", 0.6667, 0.3333, 0.3789], ["Si", 0.8333, 0.6667, 0.3789], ["Si", 0.8333, 0.1667, 0.3789], ["C", 0.1667, 0.6667, 0.3651], ["C", 0.3333, 0.0, 0.3651], ["C", 0.1667, 0.1667, 0.3651], ["C", 0.3333, 0.5, 0.3651], ["C", 0.5, 0.8333, 0.3651], ["C", 0.5, 0.3333, 0.3651], ["C", 0.6667, 0.6667, 0.3651], ["C", 0.8333, 0.0, 0.3651], ["C", 0.6667, 0.1667, 0.3651], ["C", 0.8333, 0.5, 0.3651], ["C", 0.0, 0.8333, 0.3651], ["C", 0.0, 0.3333, 0.3651], ["H", 0.1667, 0.6667, 0.3417], ["H", 0.3333, 0.0, 0.3417], ["H", 0.1667, 0.1667, 0.3417], ["H", 0.3333, 0.5, 0.3417], ["H", 0.5, 0.8333, 0.3417], ["H", 0.5, 0.3333, 0.3417], ["H", 0.6667, 0.6667, 0.3417], ["H", 0.8333, 0.0, 0.3417], ["H", 0.6667, 0.1667, 0.3417], ["H", 0.8333, 0.5, 0.3417], ["H", 0.0, 0.8333, 0.3417], ["H", 0.0, 0.3333, 0.3417], ["Si", 0.0006, 0.5057, 0.9999], ["Si", 0.1678, 0.844, 0.9972], ["Si", 0.9982, 0.0036, 0.0008], ["Si", 0.1635, 0.337, 0.0015], ["Si", 0.3375, 0.6692, 0.9974], ["Si", 0.3337, 0.1713, 0.0006], ["Si", 0.5003, 0.5013, 0.0002], ["Si", 0.6673, 0.8373, 0.9996], ["Si", 0.4993, 0.0014, 0.9994], ["Si", 0.6654, 0.3363, 0.0012], ["Si", 0.8343, 0.6717, 0.0008], ["Si", 0.8349, 0.1757, 0.9986], ["C", 0.1705, 0.6743, 0.0115], ["C", 0.3346, 0.004, 0.0136], ["C", 0.1648, 0.1692, 0.0143], ["C", 0.3344, 0.5029, 0.0136], ["C", 0.5003, 0.8351, 0.0131], ["C", 0.4995, 0.3367, 0.0147], ["C", 0.666, 0.6697, 0.0137], ["C", 0.8324, 0.0053, 0.0132], ["C", 0.6659, 0.1685, 0.0134], ["C", 0.8336, 0.5045, 0.0143], ["C", 0.0002, 0.8373, 0.0139], ["C", 0.9986, 0.3384, 0.0146], ["Si", 0.168, 0.6687, 0.0537], ["Si", 0.3334, 0.0002, 0.0545], ["Si", 0.1662, 0.1668, 0.0551], ["Si", 0.3337, 0.5009, 0.0548], ["Si", 0.4997, 0.8333, 0.0544], ["Si", 0.4997, 0.3338, 0.0553], ["Si", 0.6663, 0.6671, 0.0549], ["Si", 0.833, 0.0011, 0.0546], ["Si", 0.6665, 0.1667, 0.0546], ["Si", 0.8336, 0.5009, 0.0551], ["Si", 0.0005, 0.8339, 0.0548], ["Si", 0.9993, 0.334, 0.0551], ["C", 0.1667, 0.5, 0.0687], ["C", 0.3333, 0.8333, 0.0687], ["C", 0.1667, 1.0, 0.0687], ["C", 0.3333, 0.3333, 0.0687], ["C", 0.5, 0.6667, 0.0687], ["C", 0.5, 0.1667, 0.0687], ["C", 0.6667, 0.5, 0.0687], ["C", 0.8333, 0.8333, 0.0687], ["C", 0.6667, 1.0, 0.0687], ["C", 0.8333, 0.3333, 0.0687], ["C", 0.0, 0.6667, 0.0687], ["C", 0.0, 0.1667, 0.0687], ["Si", 0.1667, 0.5, 0.1101], ["Si", 0.3333, 0.8333, 0.1101], ["Si", 0.1667, 1.0, 0.1101], ["Si", 0.3333, 0.3333, 0.1101], ["Si", 0.5, 0.6667, 0.1101], ["Si", 0.5, 0.1667, 0.1101], ["Si", 0.6667, 0.5, 0.1101], ["Si", 0.8333, 0.8333, 0.1101], ["Si", 0.6667, 1.0, 0.1101], ["Si", 0.8333, 0.3333, 0.1101], ["Si", 0.0, 0.6667, 0.1101], ["Si", 0.0, 0.1667, 0.1101], ["C", 0.1667, 0.6667, 0.1239], ["C", 0.3333, 0.0, 0.1239], ["C", 0.1667, 0.1667, 0.1239], ["C", 0.3333, 0.5, 0.1239], ["C", 0.5, 0.8333, 0.1239], ["C", 0.5, 0.3333, 0.1239], ["C", 0.6667, 0.6667, 0.1239], ["C", 0.8333, 0.0, 0.1239], ["C", 0.6667, 0.1667, 0.1239], ["C", 0.8333, 0.5, 0.1239], ["C", 0.0, 0.8333, 0.1239], ["C", 0.0, 0.3333, 0.1239], ["Si", 0.1667, 0.6667, 0.1651], ["Si", 0.3333, 0.0, 0.1651], ["Si", 0.1667, 0.1667, 0.1651], ["Si", 0.3333, 0.5, 0.1651], ["Si", 0.5, 0.8333, 0.1651], ["Si", 0.5, 0.3333, 0.1651], ["Si", 0.6667, 0.6667, 0.1651], ["Si", 0.8333, 0.0, 0.1651], ["Si", 0.6667, 0.1667, 0.1651], ["Si", 0.8333, 0.5, 0.1651], ["Si", 0.0, 0.8333, 0.1651], ["Si", 0.0, 0.3333, 0.1651], ["C", 1.0, 0.5, 0.1788], ["C", 0.1667, 0.8333, 0.1788], ["C", 0.0, 0.0, 0.1788], ["C", 0.1667, 0.3333, 0.1788], ["C", 0.3333, 0.6667, 0.1788], ["C", 0.3333, 0.1667, 0.1788], ["C", 0.5, 0.5, 0.1788], ["C", 0.6667, 0.8333, 0.1788], ["C", 0.5, 1.0, 0.1788], ["C", 0.6667, 0.3333, 0.1788], ["C", 0.8333, 0.6667, 0.1788], ["C", 0.8333, 0.1667, 0.1788], ["Si", 1.0, 0.5, 0.2202], ["Si", 0.1667, 0.8333, 0.2202], ["Si", 0.0, 0.0, 0.2202], ["Si", 0.1667, 0.3333, 0.2202], ["Si", 0.3333, 0.6667, 0.2202], ["Si", 0.3333, 0.1667, 0.2202], ["Si", 0.5, 0.5, 0.2202], ["Si", 0.6667, 0.8333, 0.2202], ["Si", 0.5, 1.0, 0.2202], ["Si", 0.6667, 0.3333, 0.2202], ["Si", 0.8333, 0.6667, 0.2202], ["Si", 0.8333, 0.1667, 0.2202], ["C", 0.1667, 0.6667, 0.234], ["C", 0.3333, 0.0, 0.234], ["C", 0.1667, 0.1667, 0.234], ["C", 0.3333, 0.5, 0.234], ["C", 0.5, 0.8333, 0.234], ["C", 0.5, 0.3333, 0.234], ["C", 0.6667, 0.6667, 0.234], ["C", 0.8333, 0.0, 0.234], ["C", 0.6667, 0.1667, 0.234], ["C", 0.8333, 0.5, 0.234], ["C", 0.0, 0.8333, 0.234], ["C", 0.0, 0.3333, 0.234], ["H", 0.1667, 0.6667, 0.2573], ["H", 0.3333, 0.0, 0.2573], ["H", 0.1667, 0.1667, 0.2573], ["H", 0.3333, 0.5, 0.2573], ["H", 0.5, 0.8333, 0.2573], ["H", 0.5, 0.3333, 0.2573], ["H", 0.6667, 0.6667, 0.2573], ["H", 0.8333, 0.0, 0.2573], ["H", 0.6667, 0.1667, 0.2573], ["H", 0.8333, 0.5, 0.2573], ["H", 0.0, 0.8333, 0.2573], ["H", 0.0, 0.3333, 0.2573], ["O", 0.6578, 0.2589, 0.8017], ["Sn", 0.7625, 0.0866, 0.8799], ["O", 0.1547, 0.3475, 0.9663], ["O", 0.8734, 0.1221, 0.7485], ["Sn", 0.9482, 0.3624, 0.9351], ["O", 0.994, 0.5118, 0.9647], ["O", 0.5031, 0.4972, 0.9635], ["Sn", 0.1373, 0.7264, 0.8155], ["O", 0.6535, 0.8231, 0.6353], ["O", 0.9818, 0.9972, 0.6366], ["O", 0.6505, 0.3989, 0.7324], ["O", 0.8674, 0.6443, 0.6963], ["Hf", 0.1048, 0.1542, 0.7143], ["O", 0.6979, 0.9172, 0.9099], ["Sn", 0.0335, 0.1852, 0.7786], ["O", 0.2721, 0.2418, 0.6868], ["O", 0.9326, 0.9925, 0.8061], ["Sn", 0.7861, 0.4186, 0.8294], ["O", 0.7421, 0.6721, 0.9133], ["O", 0.9941, 0.4857, 0.6346], ["O", 0.1021, 0.8638, 0.7899], ["O", 0.995, 0.0024, 0.9646], ["Sn", 0.636, 0.8043, 0.8237], ["Sn", 0.3208, 0.4641, 0.9396], ["O", 0.3898, 0.5173, 0.7908], ["O", 0.3285, 0.8875, 0.834], ["O", 0.4789, 0.1462, 0.8542], ["Sn", 0.8519, 0.2559, 0.7168], ["O", 0.6835, 0.338, 0.6347], ["O", 0.6435, 0.1264, 0.7388], ["O", 0.3774, 0.1938, 0.7423], ["Sn", 0.9699, 0.9328, 0.8473], ["O", 0.6673, 0.4615, 0.8573], ["O", 0.4484, 0.5936, 0.9062], ["O", 0.7293, 0.7079, 0.8041], ["O", 0.9275, 0.5815, 0.809], ["Sn", 0.5691, 0.2378, 0.7608], ["O", 0.6252, 0.9696, 0.8471], ["O", 0.9396, 0.2236, 0.9049], ["O", 0.1849, 0.7743, 0.7398], ["O", 0.1788, 0.8684, 0.638], ["Hf", 0.3457, 0.5556, 0.7505], ["O", 0.3667, 0.8113, 0.8978], ["O", 0.0723, 0.0366, 0.7561], ["O", 0.8319, 0.6557, 0.635], ["O", 0.87, 0.6748, 0.7494], ["O", 0.4631, 0.1466, 0.6838], ["Sn", 0.6462, 0.9406, 0.7489], ["Hf", 0.2554, 0.039, 0.6665], ["O", 0.4591, 0.7665, 0.7424], ["Sn", 0.2928, 0.6115, 0.8824], ["O", 0.3223, 0.0405, 0.9083], ["O", 0.7601, 0.7977, 0.8593], ["Sn", 0.2776, 0.9824, 0.8677], ["Sn", 0.5229, 0.0431, 0.8185], ["O", 0.1777, 0.9889, 0.7086], ["O", 0.1742, 0.0989, 0.8583], ["O", 0.1571, 0.3397, 0.6358], ["O", 0.495, 0.9954, 0.9638], ["Sn", 0.4668, 0.3287, 0.7064], ["O", 0.7789, 0.3398, 0.6851], ["Sn", 0.999, 0.6185, 0.7256], ["Hf", 0.5008, 0.6311, 0.6638], ["O", 0.9329, 0.0936, 0.86], ["Sn", 0.6167, 0.2798, 0.8872], ["O", 0.4948, 0.5033, 0.6326], ["Sn", 0.8299, 0.8658, 0.935], ["Hf", 0.2294, 0.9686, 0.7514], ["O", 0.4948, 0.0056, 0.6344], ["Sn", 0.8119, 0.9699, 0.6632], ["Sn", 0.8963, 0.8266, 0.7773], ["O", 0.8427, 0.1919, 0.9633], ["O", 0.4164, 0.0463, 0.781], ["O", 0.6714, 0.8424, 0.9635], ["O", 0.8045, 0.1392, 0.6358], ["O", 0.3275, 0.5484, 0.6908], ["O", 0.0577, 0.308, 0.8118], ["O", 0.7484, 0.8267, 0.748], ["O", 0.3306, 0.1821, 0.9656], ["O", 0.1618, 0.4853, 0.916], ["Sn", 0.6049, 0.5954, 0.8783], ["O", 0.1655, 0.8712, 0.9625], ["O", 0.2428, 0.4113, 0.8618], ["Sn", 0.8623, 0.5265, 0.6614], ["O", 0.5426, 0.3985, 0.907], ["O", 0.3301, 0.1742, 0.6336], ["O", 0.0085, 0.9637, 0.9095], ["O", 0.4927, 0.5178, 0.7346], ["O", 0.1731, 0.3257, 0.7483], ["O", 0.2206, 0.6298, 0.791], ["Sn", 0.516, 0.9027, 0.9292], ["Sn", 0.6963, 0.4985, 0.9395], ["O", 0.5848, 0.5079, 0.6837], ["O", 0.6162, 0.1051, 0.9056], ["O", 0.3595, 0.6632, 0.9617], ["O", 0.7742, 0.2772, 0.8596], ["O", 0.8271, 0.6778, 0.9647], ["O", 0.0313, 0.2908, 0.6944], ["O", 0.7186, 0.0656, 0.6894], ["O", 0.0579, 0.5768, 0.6853], ["O", 0.6698, 0.7771, 0.6892], ["O", 0.9359, 0.4268, 0.7431], ["Hf", 0.7031, 0.6512, 0.7191], ["O", 0.4769, 0.6467, 0.8492], ["Sn", 0.1858, 0.0439, 0.9375], ["Sn", 0.116, 0.2265, 0.8834], ["Sn", 0.2408, 0.4932, 0.8194], ["O", 0.1691, 0.6007, 0.8482], ["O", 0.6623, 0.3403, 0.966], ["O", 0.2332, 0.2573, 0.9189], ["O", 0.9426, 0.0, 0.6953], ["Hf", 0.6349, 0.1581, 0.6613], ["O", 0.803, 0.4131, 0.9149], ["Sn", 0.1482, 0.4694, 0.6661], ["O", 0.609, 0.9345, 0.7935], ["O", 0.0721, 0.8174, 0.8525], ["O", 0.3337, 0.6486, 0.6372]]}, "structure_after_r2scan": {"lattice_angstrom": [[9.228, 5.328, 0.0], [-9.228, 5.328, 0.0], [0.0, 0.0, 45.745]], "sites_fractional": [["Si", 0.9998, 0.4945, 0.5981], ["Si", 0.1675, 0.8352, 0.6014], ["Si", 0.9954, 0.9957, 0.5999], ["Si", 0.1646, 0.3304, 0.5999], ["Si", 0.3322, 0.659, 0.6015], ["Si", 0.331, 0.1651, 0.5983], ["Si", 0.4982, 0.4958, 0.5977], ["Si", 0.6635, 0.8282, 0.599], ["Si", 0.4936, 0.9975, 0.5994], ["Si", 0.6687, 0.3325, 0.5986], ["Si", 0.8341, 0.6629, 0.5995], ["Si", 0.8293, 0.1586, 0.5987], ["C", 0.1677, 0.6657, 0.5874], ["C", 0.3307, 0.9978, 0.585], ["C", 0.163, 0.1636, 0.5859], ["C", 0.3309, 0.4963, 0.5851], ["C", 0.4963, 0.8297, 0.5871], ["C", 0.5007, 0.3305, 0.5853], ["C", 0.6671, 0.6643, 0.5855], ["C", 0.8297, 0.9943, 0.5852], ["C", 0.6639, 0.1628, 0.5856], ["C", 0.8343, 0.4978, 0.585], ["C", 0.9999, 0.8311, 0.5863], ["C", 0.9969, 0.3273, 0.5854], ["Si", 0.1675, 0.6671, 0.545], ["Si", 0.3325, 0.9992, 0.5441], ["Si", 0.1657, 0.1661, 0.5444], ["Si", 0.3324, 0.4994, 0.5442], ["Si", 0.4988, 0.8323, 0.5447], ["Si", 0.5002, 0.3326, 0.544], ["Si", 0.6673, 0.6668, 0.5442], ["Si", 0.8326, 0.9987, 0.544], ["Si", 0.6659, 0.1659, 0.5441], ["Si", 0.8335, 0.4998, 0.5439], ["Si", 0.0004, 0.8331, 0.5447], ["Si", 0.9994, 0.3319, 0.5441], ["C", 0.1667, 0.5, 0.5304], ["C", 0.3333, 0.8333, 0.5304], ["C", 0.1667, 1.0, 0.5304], ["C", 0.3333, 0.3333, 0.5304], ["C", 0.5, 0.6667, 0.5304], ["C", 0.5, 0.1667, 0.5304], ["C", 0.6667, 0.5, 0.5304], ["C", 0.8333, 0.8333, 0.5304], ["C", 0.6667, 1.0, 0.5304], ["C", 0.8333, 0.3333, 0.5304], ["C", 0.0, 0.6667, 0.5304], ["C", 0.0, 0.1667, 0.5304], ["Si", 0.1667, 0.5, 0.489], ["Si", 0.3333, 0.8333, 0.489], ["Si", 0.1667, 1.0, 0.489], ["Si", 0.3333, 0.3333, 0.489], ["Si", 0.5, 0.6667, 0.489], ["Si", 0.5, 0.1667, 0.489], ["Si", 0.6667, 0.5, 0.489], ["Si", 0.8333, 0.8333, 0.489], ["Si", 0.6667, 1.0, 0.489], ["Si", 0.8333, 0.3333, 0.489], ["Si", 0.0, 0.6667, 0.489], ["Si", 0.0, 0.1667, 0.489], ["C", 0.1667, 0.6667, 0.4752], ["C", 0.3333, 0.0, 0.4752], ["C", 0.1667, 0.1667, 0.4752], ["C", 0.3333, 0.5, 0.4752], ["C", 0.5, 0.8333, 0.4752], ["C", 0.5, 0.3333, 0.4752], ["C", 0.6667, 0.6667, 0.4752], ["C", 0.8333, 0.0, 0.4752], ["C", 0.6667, 0.1667, 0.4752], ["C", 0.8333, 0.5, 0.4752], ["C", 0.0, 0.8333, 0.4752], ["C", 0.0, 0.3333, 0.4752], ["Si", 0.1667, 0.6667, 0.4339], ["Si", 0.3333, 0.0, 0.4339], ["Si", 0.1667, 0.1667, 0.4339], ["Si", 0.3333, 0.5, 0.4339], ["Si", 0.5, 0.8333, 0.4339], ["Si", 0.5, 0.3333, 0.4339], ["Si", 0.6667, 0.6667, 0.4339], ["Si", 0.8333, 0.0, 0.4339], ["Si", 0.6667, 0.1667, 0.4339], ["Si", 0.8333, 0.5, 0.4339], ["Si", 0.0, 0.8333, 0.4339], ["Si", 0.0, 0.3333, 0.4339], ["C", 1.0, 0.5, 0.4203], ["C", 0.1667, 0.8333, 0.4203], ["C", 0.0, 0.0, 0.4203], ["C", 0.1667, 0.3333, 0.4203], ["C", 0.3333, 0.6667, 0.4203], ["C", 0.3333, 0.1667, 0.4203], ["C", 0.5, 0.5, 0.4203], ["C", 0.6667, 0.8333, 0.4203], ["C", 0.5, 1.0, 0.4203], ["C", 0.6667, 0.3333, 0.4203], ["C", 0.8333, 0.6667, 0.4203], ["C", 0.8333, 0.1667, 0.4203], ["Si", 1.0, 0.5, 0.3789], ["Si", 0.1667, 0.8333, 0.3789], ["Si", 0.0, 0.0, 0.3789], ["Si", 0.1667, 0.3333, 0.3789], ["Si", 0.3333, 0.6667, 0.3789], ["Si", 0.3333, 0.1667, 0.3789], ["Si", 0.5, 0.5, 0.3789], ["Si", 0.6667, 0.8333, 0.3789], ["Si", 0.5, 1.0, 0.3789], ["Si", 0.6667, 0.3333, 0.3789], ["Si", 0.8333, 0.6667, 0.3789], ["Si", 0.8333, 0.1667, 0.3789], ["C", 0.1667, 0.6667, 0.3651], ["C", 0.3333, 0.0, 0.3651], ["C", 0.1667, 0.1667, 0.3651], ["C", 0.3333, 0.5, 0.3651], ["C", 0.5, 0.8333, 0.3651], ["C", 0.5, 0.3333, 0.3651], ["C", 0.6667, 0.6667, 0.3651], ["C", 0.8333, 0.0, 0.3651], ["C", 0.6667, 0.1667, 0.3651], ["C", 0.8333, 0.5, 0.3651], ["C", 0.0, 0.8333, 0.3651], ["C", 0.0, 0.3333, 0.3651], ["H", 0.1667, 0.6667, 0.3417], ["H", 0.3333, 0.0, 0.3417], ["H", 0.1667, 0.1667, 0.3417], ["H", 0.3333, 0.5, 0.3417], ["H", 0.5, 0.8333, 0.3417], ["H", 0.5, 0.3333, 0.3417], ["H", 0.6667, 0.6667, 0.3417], ["H", 0.8333, 0.0, 0.3417], ["H", 0.6667, 0.1667, 0.3417], ["H", 0.8333, 0.5, 0.3417], ["H", 0.0, 0.8333, 0.3417], ["H", 0.0, 0.3333, 0.3417], ["Si", 0.0017, 0.505, 0.9998], ["Si", 0.1691, 0.8419, 0.9974], ["Si", 0.9999, 0.0026, 0.0006], ["Si", 0.1638, 0.336, 0.0012], ["Si", 0.3403, 0.6697, 0.9972], ["Si", 0.335, 0.1703, 0.0006], ["Si", 0.5024, 0.4998, 0.0002], ["Si", 0.6685, 0.8362, 1.0], ["Si", 0.5009, 0.0008, 0.9991], ["Si", 0.6664, 0.3342, 0.0012], ["Si", 0.8358, 0.6712, 0.0012], ["Si", 0.8357, 0.1733, 0.9988], ["C", 0.1721, 0.6729, 0.011], ["C", 0.3356, 0.0029, 0.0132], ["C", 0.166, 0.1691, 0.0137], ["C", 0.3355, 0.502, 0.0128], ["C", 0.5017, 0.8347, 0.013], ["C", 0.5009, 0.3355, 0.0145], ["C", 0.6673, 0.6689, 0.0135], ["C", 0.8338, 0.0038, 0.013], ["C", 0.667, 0.1672, 0.0132], ["C", 0.8347, 0.5036, 0.0139], ["C", 0.0018, 0.8367, 0.0137], ["C", 0.9997, 0.3377, 0.0142], ["Si", 0.1683, 0.6683, 0.0538], ["Si", 0.3338, 0.0002, 0.0546], ["Si", 0.1662, 0.1667, 0.0551], ["Si", 0.3338, 0.5007, 0.0547], ["Si", 0.4999, 0.8332, 0.0546], ["Si", 0.4999, 0.3335, 0.0554], ["Si", 0.6664, 0.6668, 0.0551], ["Si", 0.8332, 0.0008, 0.0547], ["Si", 0.6665, 0.1663, 0.0547], ["Si", 0.8337, 0.5007, 0.0551], ["Si", 0.0006, 0.8338, 0.055], ["Si", 0.9995, 0.3339, 0.0551], ["C", 0.1667, 0.5, 0.0687], ["C", 0.3333, 0.8333, 0.0687], ["C", 0.1667, 1.0, 0.0687], ["C", 0.3333, 0.3333, 0.0687], ["C", 0.5, 0.6667, 0.0687], ["C", 0.5, 0.1667, 0.0687], ["C", 0.6667, 0.5, 0.0687], ["C", 0.8333, 0.8333, 0.0687], ["C", 0.6667, 1.0, 0.0687], ["C", 0.8333, 0.3333, 0.0687], ["C", 0.0, 0.6667, 0.0687], ["C", 0.0, 0.1667, 0.0687], ["Si", 0.1667, 0.5, 0.1101], ["Si", 0.3333, 0.8333, 0.1101], ["Si", 0.1667, 1.0, 0.1101], ["Si", 0.3333, 0.3333, 0.1101], ["Si", 0.5, 0.6667, 0.1101], ["Si", 0.5, 0.1667, 0.1101], ["Si", 0.6667, 0.5, 0.1101], ["Si", 0.8333, 0.8333, 0.1101], ["Si", 0.6667, 1.0, 0.1101], ["Si", 0.8333, 0.3333, 0.1101], ["Si", 0.0, 0.6667, 0.1101], ["Si", 0.0, 0.1667, 0.1101], ["C", 0.1667, 0.6667, 0.1239], ["C", 0.3333, 0.0, 0.1239], ["C", 0.1667, 0.1667, 0.1239], ["C", 0.3333, 0.5, 0.1239], ["C", 0.5, 0.8333, 0.1239], ["C", 0.5, 0.3333, 0.1239], ["C", 0.6667, 0.6667, 0.1239], ["C", 0.8333, 0.0, 0.1239], ["C", 0.6667, 0.1667, 0.1239], ["C", 0.8333, 0.5, 0.1239], ["C", 0.0, 0.8333, 0.1239], ["C", 0.0, 0.3333, 0.1239], ["Si", 0.1667, 0.6667, 0.1651], ["Si", 0.3333, 0.0, 0.1651], ["Si", 0.1667, 0.1667, 0.1651], ["Si", 0.3333, 0.5, 0.1651], ["Si", 0.5, 0.8333, 0.1651], ["Si", 0.5, 0.3333, 0.1651], ["Si", 0.6667, 0.6667, 0.1651], ["Si", 0.8333, 0.0, 0.1651], ["Si", 0.6667, 0.1667, 0.1651], ["Si", 0.8333, 0.5, 0.1651], ["Si", 0.0, 0.8333, 0.1651], ["Si", 0.0, 0.3333, 0.1651], ["C", 1.0, 0.5, 0.1788], ["C", 0.1667, 0.8333, 0.1788], ["C", 0.0, 0.0, 0.1788], ["C", 0.1667, 0.3333, 0.1788], ["C", 0.3333, 0.6667, 0.1788], ["C", 0.3333, 0.1667, 0.1788], ["C", 0.5, 0.5, 0.1788], ["C", 0.6667, 0.8333, 0.1788], ["C", 0.5, 1.0, 0.1788], ["C", 0.6667, 0.3333, 0.1788], ["C", 0.8333, 0.6667, 0.1788], ["C", 0.8333, 0.1667, 0.1788], ["Si", 1.0, 0.5, 0.2202], ["Si", 0.1667, 0.8333, 0.2202], ["Si", 0.0, 0.0, 0.2202], ["Si", 0.1667, 0.3333, 0.2202], ["Si", 0.3333, 0.6667, 0.2202], ["Si", 0.3333, 0.1667, 0.2202], ["Si", 0.5, 0.5, 0.2202], ["Si", 0.6667, 0.8333, 0.2202], ["Si", 0.5, 1.0, 0.2202], ["Si", 0.6667, 0.3333, 0.2202], ["Si", 0.8333, 0.6667, 0.2202], ["Si", 0.8333, 0.1667, 0.2202], ["C", 0.1667, 0.6667, 0.234], ["C", 0.3333, 0.0, 0.234], ["C", 0.1667, 0.1667, 0.234], ["C", 0.3333, 0.5, 0.234], ["C", 0.5, 0.8333, 0.234], ["C", 0.5, 0.3333, 0.234], ["C", 0.6667, 0.6667, 0.234], ["C", 0.8333, 0.0, 0.234], ["C", 0.6667, 0.1667, 0.234], ["C", 0.8333, 0.5, 0.234], ["C", 0.0, 0.8333, 0.234], ["C", 0.0, 0.3333, 0.234], ["H", 0.1667, 0.6667, 0.2573], ["H", 0.3333, 0.0, 0.2573], ["H", 0.1667, 0.1667, 0.2573], ["H", 0.3333, 0.5, 0.2573], ["H", 0.5, 0.8333, 0.2573], ["H", 0.5, 0.3333, 0.2573], ["H", 0.6667, 0.6667, 0.2573], ["H", 0.8333, 0.0, 0.2573], ["H", 0.6667, 0.1667, 0.2573], ["H", 0.8333, 0.5, 0.2573], ["H", 0.0, 0.8333, 0.2573], ["H", 0.0, 0.3333, 0.2573], ["O", 0.6757, 0.2487, 0.8021], ["Sn", 0.772, 0.0743, 0.8819], ["O", 0.1553, 0.3483, 0.9653], ["O", 0.8854, 0.111, 0.7492], ["Sn", 0.9652, 0.3557, 0.9366], ["O", 0.9953, 0.5089, 0.9641], ["O", 0.508, 0.4947, 0.9633], ["Sn", 0.1497, 0.7196, 0.817], ["O", 0.6559, 0.819, 0.636], ["O", 0.9805, 0.9898, 0.6354], ["O", 0.6694, 0.3848, 0.7327], ["O", 0.8829, 0.6365, 0.6963], ["Hf", 0.1259, 0.1445, 0.7126], ["O", 0.705, 0.9008, 0.91], ["Sn", 0.0491, 0.1687, 0.7776], ["O", 0.2957, 0.238, 0.6866], ["O", 0.95, 0.9762, 0.8073], ["Sn", 0.7981, 0.4083, 0.8304], ["O", 0.7581, 0.6642, 0.9124], ["O", 0.0001, 0.4833, 0.6343], ["O", 0.117, 0.8504, 0.7895], ["O", 0.9985, 0.9995, 0.9639], ["Sn", 0.652, 0.796, 0.8242], ["Sn", 0.3295, 0.4535, 0.9396], ["O", 0.3899, 0.5011, 0.7897], ["O", 0.3444, 0.879, 0.8348], ["O", 0.4947, 0.1388, 0.8545], ["Sn", 0.8675, 0.2449, 0.7163], ["O", 0.6912, 0.3363, 0.6349], ["O", 0.6569, 0.1125, 0.7388], ["O", 0.3948, 0.1817, 0.7424], ["Sn", 0.986, 0.9268, 0.85], ["O", 0.6753, 0.4501, 0.857], ["O", 0.4596, 0.5802, 0.9059], ["O", 0.729, 0.6918, 0.8022], ["O", 0.9361, 0.5788, 0.8114], ["Sn", 0.5843, 0.2244, 0.761], ["O", 0.6443, 0.9633, 0.8472], ["O", 0.9524, 0.2164, 0.9056], ["O", 0.2022, 0.7644, 0.7386], ["O", 0.1822, 0.8573, 0.6372], ["Hf", 0.3606, 0.5402, 0.748], ["O", 0.3866, 0.8018, 0.8987], ["O", 0.0879, 0.0229, 0.7552], ["O", 0.8369, 0.6526, 0.6353], ["O", 0.8867, 0.6635, 0.7493], ["O", 0.4911, 0.1466, 0.6845], ["Sn", 0.6636, 0.9293, 0.7495], ["Hf", 0.2893, 0.0279, 0.6647], ["O", 0.4783, 0.7534, 0.7424], ["Sn", 0.3093, 0.6049, 0.8818], ["O", 0.3296, 0.03, 0.9089], ["O", 0.7764, 0.7836, 0.8584], ["Sn", 0.2955, 0.9778, 0.8683], ["Sn", 0.5383, 0.0332, 0.819], ["O", 0.2012, 0.9826, 0.7072], ["O", 0.1902, 0.0944, 0.8589], ["O", 0.159, 0.3324, 0.6355], ["O", 0.4979, 0.9902, 0.9633], ["Sn", 0.4879, 0.3183, 0.7063], ["O", 0.7988, 0.3352, 0.6846], ["Sn", 0.0154, 0.6071, 0.7252], ["Hf", 0.5119, 0.624, 0.664], ["O", 0.9434, 0.0856, 0.8606], ["Sn", 0.6326, 0.2699, 0.8886], ["O", 0.4988, 0.4975, 0.6328], ["Sn", 0.8379, 0.8547, 0.9357], ["Hf", 0.2442, 0.9575, 0.7505], ["O", 0.4866, 0.0098, 0.6358], ["Sn", 0.8234, 0.9593, 0.6634], ["Sn", 0.9091, 0.8087, 0.7786], ["O", 0.846, 0.1858, 0.9633], ["O", 0.4323, 0.0356, 0.7815], ["O", 0.6727, 0.8383, 0.9632], ["O", 0.8086, 0.133, 0.6347], ["O", 0.3398, 0.5403, 0.6922], ["O", 0.0642, 0.2902, 0.8103], ["O", 0.7696, 0.8191, 0.748], ["O", 0.3329, 0.1806, 0.9653], ["O", 0.1752, 0.4781, 0.9149], ["Sn", 0.6177, 0.5839, 0.8785], ["O", 0.1663, 0.8634, 0.9622], ["O", 0.2533, 0.402, 0.8604], ["Sn", 0.871, 0.5219, 0.6606], ["O", 0.5575, 0.3902, 0.9072], ["O", 0.3289, 0.1649, 0.6337], ["O", 0.0158, 0.9524, 0.9091], ["O", 0.5121, 0.5056, 0.7351], ["O", 0.1876, 0.3099, 0.7473], ["O", 0.2223, 0.6189, 0.7915], ["Sn", 0.5205, 0.8724, 0.9335], ["Sn", 0.7147, 0.4935, 0.9394], ["O", 0.6014, 0.501, 0.684], ["O", 0.6262, 0.094, 0.9061], ["O", 0.3702, 0.668, 0.9607], ["O", 0.7905, 0.2707, 0.8604], ["O", 0.831, 0.6773, 0.9645], ["O", 0.0481, 0.2826, 0.694], ["O", 0.7364, 0.0601, 0.6888], ["O", 0.0748, 0.5726, 0.6849], ["O", 0.6853, 0.7688, 0.6892], ["O", 0.956, 0.4162, 0.7425], ["Hf", 0.7212, 0.6448, 0.7191], ["O", 0.4943, 0.639, 0.8497], ["Sn", 0.1928, 0.0358, 0.9378], ["Sn", 0.127, 0.2225, 0.8833], ["Sn", 0.242, 0.4787, 0.8181], ["O", 0.18, 0.5905, 0.8485], ["O", 0.6631, 0.3336, 0.9659], ["O", 0.2441, 0.2503, 0.9184], ["O", 0.9586, 0.9908, 0.6948], ["Hf", 0.6575, 0.1578, 0.6599], ["O", 0.8185, 0.4062, 0.9152], ["Sn", 0.1619, 0.4647, 0.6659], ["O", 0.6214, 0.922, 0.7938], ["O", 0.0907, 0.8134, 0.8534], ["O", 0.3377, 0.6412, 0.638]]}, "definitions": "The barrier for holes is the channel's valence edge less the insulator's, and that for electrons is the insulator's conduction edge less the channel's. By our own rule, the glass's valence edge passes over one filled level for every 20 anions, which in oxides usually puts it 0.2 to 0.7 eV under the highest, and with nitrogen can put it further. Its conduction edge passes over up to as many empty levels that are spread over fewer than ten atoms.", "run_times": ["r²SCAN and HSE06 on the channel's crystal (8 atoms): 8 s on 16 vCPUs (Intel Xeon).", "melt, quench and vibrations of the glass with PET-MAD, 6 runs (105 atoms): 2,421 to 2,535 s each on 4 vCPUs (AMD EPYC).", "r²SCAN relaxation of the glass in the DFT code, 6 runs (105 atoms): 154 to 639 s each on 16 vCPUs (AMD EPYC, Intel Xeon).", "levels of the glass in the DFT code, once with HSE06 and twice with dielectric-dependent PBE0, 6 runs (105 atoms): 308 to 719 s each on 16 vCPUs (AMD EPYC, Intel Xeon).", "melt and quench of the insulator on the channel with PET-MAD, 10 runs (285 atoms): 1,310 to 2,521 s each on 16 vCPUs (AMD EPYC).", "r²SCAN relaxation of the stack in the DFT code, 10 runs (381 atoms): 249 to 688 s each on 16 vCPUs (AMD EPYC, Intel Xeon)."]}